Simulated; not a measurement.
{"formula": "La3Rh4Sn4", "space_group": "Immm", "property": "orbital make-up of the electronic states", "method": {"name": "r²SCAN, with Löwdin's projections of the states", "program": "our DFT code", "known_error": "In our tests on 61 crystals, our DFT code and VASP agreed within 0.05 eV on a centre and 1 point on a share nine times in ten, but another choice of orbitals often changes a share by 10 to 60% of itself, and typically moves a centre by 0.1 eV, or by 0.3 for an early metal's d and 0.7 for a metal's p."}, "notes": ["Our DFT code projects the states on free atoms' orbitals, made orthogonal by Löwdin's method, and our own script averages over energy, so counts and shares are approximate.", "A shell's centre is the mean energy of the middle 80% of its filled states, over all its element's atoms, and its marks are the means around their 10% and 90% points. Its count includes its share of the bonds, so a formally empty shell has one too.", "Energies are from the Fermi level, and states are counted down to −12 eV, or −17 for La 5d, Sn 5s and Sn 5p. A shell may have gaps between its marks, so its centre is a mean and needn't be a level. Weight in a distant band can pull a mark far out, and the centre too.", "Densities of states are of both spins, and are converged to about 5%, except beside narrow peaks and in dips. Those at the Fermi level are averaged over about 0.1 eV, so beside a steep edge they take in its tail.", "The rest of the states lies in shells that aren't named, such as most elements' outer s, or in no orbital, as between the atoms. Most metals' empty p shells aren't projected on, so their neighbours' counts and shares take in part of that weight.", "The d shell of La is wide enough to take in part of the neighbours' states, so its weight in the filled states and at the Fermi level can be too high.", "The f shell of La is empty in the free atom, so its count is mixed in from other states, and its weight in the filled states and at the Fermi level depends much on the projection.", "These states are calculated without spin–orbit coupling, which would split Sn 5p."], "caution": "The crystal's structure or ground state is in some doubt; see the notes after the results.", "structure": {"cell": {"a": 4.228, "b": 7.743, "c": 15.042}, "sites": [["La", "2a", 0, 0, 0], ["La", "4j", 0.5, 0, 0.3852], ["Rh", "4h", 0, 0.212, 0.5], ["Rh", "4i", 0, 0, 0.2217], ["Sn", "8l", 0, 0.3013, 0.3259]], "relaxed_in": "r²SCAN", "starting_structure": "a calculated one from the Alexandria database"}, "values": {"filled_shells": {"La 5d": {"electrons_per_atom": 2.1, "centre_eV": -2.49, "lower_mark_eV": -6.1, "upper_mark_eV": -0.5}, "La 4f": {"electrons_per_atom": 0.2, "centre_eV": -1.7, "lower_mark_eV": -3.5, "upper_mark_eV": -0.4}, "Rh 4d": {"electrons_per_atom": 8.5, "centre_eV": -2.26, "lower_mark_eV": -3.7, "upper_mark_eV": -1.2}, "Sn 5s": {"electrons_per_atom": 1.3, "centre_eV": -7.82, "lower_mark_eV": -9.6, "upper_mark_eV": -3.7}, "Sn 5p": {"electrons_per_atom": 2.6, "centre_eV": -3.05, "lower_mark_eV": -6.0, "upper_mark_eV": -0.7}}, "states_at_the_fermi_level_per_eV_per_atom": 0.42, "mean_states_per_eV_per_atom_in_ranges_from_the_fermi_level": {"−1.5 to 0 eV": 0.65, "−0.3 to 0 eV": 0.46, "0 to 0.3 eV": 0.43, "0 to 1.5 eV": 0.52}, "shares_at_the_fermi_level_percent": {"La 5d": 33, "Sn 5p": 26, "Rh 4d": 24, "La 4f": 4, "Sn 5s": 3, "the rest": 11}, "states_at_the_fermi_level_per_eV_per_atom_of_its_element": {"La 5d": 0.5, "La 4f": 0.06, "Rh 4d": 0.28, "Sn 5s": 0.03, "Sn 5p": 0.3}}, "ground_state": {"method": "r²SCAN", "program": "our DFT code", "energy_above_hull_meV_per_atom": 44, "magnetic_order": "none"}, "notes_on_the_results": {"notes": ["Within 1.5 eV of the Fermi level the density of states, per eV and atom and averaged over about 0.1 eV, is highest (1.13) at the lower end of that range. Within 1.5 eV of the Fermi level it is lowest (0.41) at +0.10 eV.", "The remaining notes are on the crystal's structure and ground state.", "Learned potentials relaxed some other structures of this formula and put them higher, and DFT didn't calculate them, so one may still be lower."]}, "run_times": {"this_property": ["Our DFT code, r²SCAN single point with density of states (11 atoms, 9×9×9 k-mesh, 16×16×16 k-mesh for the density of states): 98 s on 16 vCPUs (AMD EPYC)."]}}